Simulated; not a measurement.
{"formula": "Y5GeBi4", "space_group": "I4/m", "property": "optical response and colour of a metal", "method": {"name": "r²SCAN+rVV10", "program": "dft", "known_error": "In our tests on 21 metals, its reflectance near 633 nm missed the measured one by 4 percentage points in the median, but by 19 to 28 in copper, TiN and AuAl₂, and in an earlier test by 38 in VN."}, "notes": ["The spectrum is that of independent particles, without local fields or spin–orbit coupling. The free electrons' damping isn't calculated, but taken as 0.1 eV. The transitions between bands are smeared by 0.1 eV, and their lifetimes, which would smooth peaks and dips, are left out.", "A reflectance is a flat surface's at normal incidence, and the colour is that of its mirror reflection in daylight. They and ε are means over polarisations. The film is free-standing and has that mean ε, and the sunlight is AM1.5G. The sphere is far smaller than the wavelength, and a value for a range is a mean over photon energy. The dip is the lowest clear local minimum from 390 to 750 nm, and its place is only rough.", "The lowest plasmon is taken as the first energy at which ε₁ rises through zero with an ε₂ under 2, or under 5 if that zero is sharp. The strongest peak of energy loss can lie far higher. Over 8 eV ε₁ often grazes zero, so the plasmon can be many eV wide, and another zero could have counted. Its energy hasn't been tested against measurement."], "structure": {"cell": {"a": 9.81, "c": 6.216}, "sites": [["Y", "2a", 0, 0, 0], ["Y", "8h", 0.2167, 0.4027, 0], ["Ge", "2b", 0, 0, 0.5], ["Bi", "8h", 0.0936, 0.6966, 0]], "relaxed_in": "r²SCAN+rVV10", "starting_structure": "a calculated one from the Alexandria database"}, "values": {"unscreened_plasma_energy_of_free_electrons_eV": 2.98, "polarisation_of_plasmon_and_onset": "none, as they are those of the mean ε", "lowest_plasmon_eV": 14.86, "interband_onset_eV": null, "reflectance_percent": {"450 nm": 36, "550 nm": 33, "633 nm": 34, "650 nm": 34}, "permittivity_at_633_nm": {"ε1": 5.0, "ε2": 8.9}, "dip_in_reflectance": {"wavelength_nm": 520, "reflectance_percent": 33}, "interband_ε2": {"0.5 eV": 12, "0.75 eV": 26, "1 eV": 20, "1.25 eV": 15, "1.5 eV": 11, "2 eV": 8.8, "3 eV": 11, "5 eV": 9.1}, "colour_CIELAB": {"L*": 65, "a*": 2, "b*": -3, "C*": 4}, "sunlight_absorbed_by_an_opaque_piece_percent": 58, "daylight_through_a_10_nm_film_percent": 44, "width_of_hyperbolic_range_eV": 0.0, "absorption_of_a_small_sphere_in_water_um2_per_um3": {"400 to 700 nm": 13, "700 to 1350 nm": 8.9}, "mean_interband_ε2_from_800_to_2500_nm": 18}, "ground_state": {"method": "r²SCAN+rVV10", "program": "dft", "energy_above_hull_meV_per_atom": 51, "magnetic_order": "none"}, "notes_on_the_results": {"notes": ["The mean ε₁ first rises through zero at 0.49 eV, but with an ε₂ of 19 that is too damped to count as a plasmon. The lowest zero that is sharp, or has little loss, is the plasmon at 14.86 eV.", "Up to 8 eV, the mean ε₂ of the transitions between bands has local peaks of 26 at 0.8 eV and 12 at 4.4 eV. It is already over 1 at 0.3 eV, the lowest energy that is looked at, so no onset is given. A clear window, in which it stays under 1 just above the plasmon, is looked for only where the plasmon lies under 5 eV.", "At 633 nm, depending on the polarisation, it reflects 35% across c and 32% along c, a contrast of 4 points by the unrounded values.", "The absorption of a small sphere of it in water has no strong, clear peak between 0.5 and 5 eV, but rises to 58 μm² per μm³ by 5 eV. The sphere's plasmon needs ε₁ near −3.5 and a small ε₂."]}, "run_times": {"this_property": ["r²SCAN+rVV10 single point with independent-particle optics (10 atoms, 256 k-points, 128-point k-mesh for the optics, 171 bands, k·p interpolation between the k-points): 34 s on 16 vCPUs (AMD EPYC)."]}}